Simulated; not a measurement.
{"formula": "C14H13BrN2PdS", "space_group": "P-1", "property": "orbital make-up of the electronic states", "method": {"name": "r²SCAN+rVV10, with Löwdin's projections of the states", "program": "our DFT code", "known_error": "In our tests on 61 crystals, our DFT code and VASP agreed within 0.05 eV on a centre and 1 point on a share nine times in ten, but another choice of orbitals often changes a share by 10 to 60% of itself, and typically moves a centre by 0.1 eV, or by 0.3 for an early metal's d and 0.7 for a metal's p."}, "notes": ["Our DFT code projects the states on free atoms' orbitals, made orthogonal by Löwdin's method, and our own script averages over energy, so counts and shares are approximate.", "A shell's centre is the mean energy of the middle 80% of its filled states, over all its element's atoms, and its marks are the means around their 10% and 90% points. Its count includes its share of the bonds, so a formally empty shell has one too.", "Energies are from the valence-band top, and states are counted down to −12 eV. A shell may have gaps between its marks, so its centre is a mean and needn't be a level. Weight in a distant band can pull a mark far out, and the centre too.", "The shares of the highest filled and the lowest empty state are means over any states that are degenerate with them. Those within 0.3 eV can differ, since a flatter band nearby can outweigh that state.", "The rest of the states lies in shells that aren't named, such as most elements' outer s, or in no orbital, as between the atoms. Most metals' empty p shells aren't projected on, so their neighbours' counts and shares take in part of that weight.", "These states are calculated without spin–orbit coupling, which would split Br 4p."], "caution": "Some of these results are doubtful; see the notes after them.", "structure": {"cell": {"a": 7.158, "b": 8.888, "c": 11.253, "alpha": 106.02, "beta": 93.71, "gamma": 98.32}, "sites": [["N", "2i", 0.2197, 0.0805, 0.0251], ["N", "2i", 0.2613, 0.9414, 0.9885], ["H", "2i", 0.0407, 0.169, 0.564], ["H", "2i", 0.0981, 0.3718, 0.5719], ["H", "2i", 0.1081, 0.4338, 0.378], ["H", "2i", 0.0658, 0.4769, 0.8729], ["H", "2i", 0.1427, 0.3555, 0.1529], ["H", "2i", 0.2227, 0.9803, 0.3993], ["H", "2i", 0.2153, 0.3864, 0.9566], ["H", "2i", 0.2799, 0.2616, 0.5912], ["H", "2i", 0.2399, 0.0817, 0.8061], ["H", "2i", 0.2461, 0.3757, 0.7994], ["H", "2i", 0.2953, 0.9608, 0.5873], ["H", "2i", 0.3759, 0.6912, 0.5226], ["H", "2i", 0.419, 0.5459, 0.6797], ["Pd", "2i", 0.2895, 0.8174, 0.1087], ["C", "2i", 0.1428, 0.2566, 0.5394], ["C", "2i", 0.1375, 0.3163, 0.3329], ["C", "2i", 0.1593, 0.211, 0.4028], ["C", "2i", 0.1547, 0.2728, 0.2068], ["C", "2i", 0.2012, 0.0602, 0.344], ["C", "2i", 0.1953, 0.122, 0.1492], ["C", "2i", 0.2192, 0.0126, 0.2185], ["C", "2i", 0.2073, 0.4489, 0.8859], ["C", "2i", 0.2777, 0.9646, 0.7767], ["C", "2i", 0.2937, 0.8802, 0.8639], ["C", "2i", 0.3061, 0.8951, 0.6548], ["C", "2i", 0.3438, 0.7283, 0.8281], ["C", "2i", 0.3524, 0.7432, 0.6185], ["C", "2i", 0.3741, 0.6609, 0.7054], ["S", "2i", 0.3847, 0.6275, 0.9415], ["Br", "2i", 0.3336, 0.6865, 0.27]], "relaxed_in": "r²SCAN+rVV10", "starting_structure": "a measured one from the Crystallography Open Database"}, "values": {"filled_shells": {"N 2p": {"electrons_per_atom": 3.2, "centre_eV": -5.23, "lower_mark_eV": -9.2, "upper_mark_eV": -1.2}, "H 1s": {"electrons_per_atom": 0.7, "centre_eV": -5.71, "lower_mark_eV": -10.0, "upper_mark_eV": -3.3}, "Pd 4d": {"electrons_per_atom": 8.8, "centre_eV": -1.92, "lower_mark_eV": -4.8, "upper_mark_eV": -0.4}, "C 2p": {"electrons_per_atom": 2.9, "centre_eV": -4.89, "lower_mark_eV": -9.3, "upper_mark_eV": -1.2}, "S 3p": {"electrons_per_atom": 3.8, "centre_eV": -3.68, "lower_mark_eV": -7.0, "upper_mark_eV": -0.7}, "Br 4p": {"electrons_per_atom": 5.5, "centre_eV": -1.47, "lower_mark_eV": -3.0, "upper_mark_eV": -0.3}}, "shares_within_0.3_eV_of_the_valence_band_top_percent": {"C 2p": 41, "Pd 4d": 21, "Br 4p": 17, "S 3p": 9, "N 2p": 6, "H 1s": 2, "the rest": 4}, "shares_within_0.3_eV_of_the_conduction_band_bottom_percent": {"C 2p": 44, "N 2p": 44, "Pd 4d": 5, "Br 4p": 1, "H 1s": 1, "the rest": 3}, "shares_of_the_highest_filled_state_percent": {"C 2p": 35, "Br 4p": 24, "S 3p": 17, "Pd 4d": 15, "N 2p": 4, "H 1s": 2, "the rest": 3}, "shares_of_the_lowest_empty_state_percent": {"N 2p": 46, "C 2p": 41, "Pd 4d": 6, "Br 4p": 1, "H 1s": 1, "the rest": 4}}, "ground_state": {"method": "r²SCAN+rVV10", "program": "our DFT code", "energy_above_hull_meV_per_atom": 255, "magnetic_order": "none"}, "notes_on_the_results": {"notes": ["What a shell has below the lowest energy that is counted, as in the 2s bands of N, O and F, is left out, so its count can be short. That limit may run through a band here, so the marks and centres of H 1s may depend on it.", "The remaining notes are on the crystal's structure and ground state.", "In our tests on crystals of molecules, so narrow a gap in r²SCAN+rVV10 was typically 25 to 40% narrower than HSE06's."]}, "run_times": {"this_property": ["Our DFT code, r²SCAN+rVV10 single point with density of states (64 atoms, 36 k-points, 336-point k-mesh for the density of states): 5.7 min on 16 vCPUs (Intel Xeon)."]}}